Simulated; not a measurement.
{"formula": "Hf2Co12Si7", "space_group": "P-6", "property": "electric field gradients and quadrupole couplings", "method": {"name": "r²SCAN", "program": "dft", "known_error": "In our tests on 74 crystals, none a known magnet or with a U, 83 quadrupole couplings lay typically 10% from the measured ones, but small ones can be far off, and in four salts with nearly degenerate d orbitals Fe's Mössbauer splittings were mostly 1.6 to 3 times too large."}, "notes": ["The gradients are for atoms at rest. Vzz is the tensor's principal value of largest size. A coupling is the size of eQVzz/h, for the isotope's tabulated quadrupole moment Q (Stone, IAEA, INDC(NDS)-0833, 2021). A site's number counts its element's sites in the structure's order.", "Spin–orbit coupling is left out, which can move the gradients at and beside Hf. In our tests it moved some heavy elements' by next to nothing, and Bi's in Bi₂Se₃ by over half.", "The gradients are those of the magnetic state, whose order, uneven filling of the orbitals or slight distortion can give a site a gradient or an asymmetry that the structure's symmetry forbids. Where it makes a site's atoms differ, the largest is given. An NQR line leaves out the hyperfine field of that order, which would split it.", "The remaining notes are on the crystal's structure and ground state.", "r²SCAN puts the magnetic metals Cr, Fe and Co too low in energy beside many of their compounds, so one that has been made can seem unstable, most of all where that element is among its competing phases.", "r²SCAN can give a metal moments that are too large, or that the real one lacks, and can choose the wrong order."], "structure": {"cell": {"a": 8.932, "c": 3.586}, "sites": [["Hf", "1a", 0, 0, 0], ["Hf", "1d", "1/3", "2/3", 0.5], ["Co", "3j", 0.1024, 0.3905, 0], ["Co", "3j", 0.3857, 0.2069, 0], ["Co", "3k", 0.0486, 0.7668, 0.5], ["Co", "3k", 0.5508, 0.119, 0.5], ["Si", "1e", "2/3", "1/3", 0], ["Si", "3j", 0.0724, 0.6218, 0], ["Si", "3k", 0.2607, 0.0409, 0.5]], "relaxed_in": "r²SCAN", "starting_structure": "a calculated one from the Alexandria database"}, "values": {"sites": {"Hf1": {"Vzz_1e21_V_per_m2": 1.67, "asymmetry": 0.0, "isotope": "177Hf", "quadrupole_coupling_size_MHz": 136, "highest_NQR_line_MHz": 29.2}, "Hf2": {"Vzz_1e21_V_per_m2": -6.92, "asymmetry": 0.0, "isotope": "177Hf", "quadrupole_coupling_size_MHz": 564, "highest_NQR_line_MHz": 121}, "Co1": {"Vzz_1e21_V_per_m2": -2.41, "asymmetry": 0.13, "Vzz_axis": "at right angles to c (towards a neighbouring Co)", "isotope": "59Co", "quadrupole_coupling_size_MHz": 24.5, "highest_NQR_line_MHz": 5.24}, "Co2": {"Vzz_1e21_V_per_m2": -1.8, "asymmetry": 0.62, "Vzz_axis": "at right angles to c (towards a neighbouring Si)", "isotope": "59Co", "quadrupole_coupling_size_MHz": 18.3, "highest_NQR_line_MHz": 3.76}, "Co3": {"Vzz_1e21_V_per_m2": -1.82, "asymmetry": 0.38, "Vzz_axis": "at right angles to c", "isotope": "59Co", "quadrupole_coupling_size_MHz": 18.5, "highest_NQR_line_MHz": 3.91}, "Co4": {"Vzz_1e21_V_per_m2": 5.53, "asymmetry": 0.73, "Vzz_axis": "at right angles to c", "isotope": "59Co", "quadrupole_coupling_size_MHz": 56.1, "highest_NQR_line_MHz": 11.3}, "Si1": {"Vzz_1e21_V_per_m2": 2.1, "asymmetry": 0.0}, "Si2": {"Vzz_1e21_V_per_m2": -1.86, "asymmetry": 0.31}, "Si3": {"Vzz_1e21_V_per_m2": 1.93, "asymmetry": 0.04}}}, "ground_state": {"method": "r²SCAN", "program": "dft", "energy_above_hull_meV_per_atom": 18, "magnetic_order": "ferromagnetic"}, "notes_on_the_results": {"notes": ["By Löwdin's projections, Co1's d orbitals hold 8.00 electrons, and dxy + dx²−y² − (dxz + dyz)/2 − dz² is 0.00, with z along the axis of Vzz; Co3's d orbitals hold 8.00 electrons, and dxy + dx²−y² − (dxz + dyz)/2 − dz² is −0.01, with z along the axis of Vzz; Co4's d orbitals hold 7.89 electrons, and dxy + dx²−y² − (dxz + dyz)/2 − dz² is +0.13, with z along the axis of Vzz. These counts move charge from anions to cations, so they compare only between sites with like neighbours, and to about 0.03 electron. A positive imbalance makes Vzz more positive, but uneven p orbitals, which aren't counted, often outweigh it.", "At Hf1, Hf2, Si1, Si2 and Si3, a coarser mesh of k-points may change the gradient by up to a quarter, or by 0.04 × 10²¹ V/m² where it is small."]}, "run_times": {"this_property": ["r²SCAN single point with electric field gradients, 2 runs (21 atoms, spin-polarised): 2.6 min (504 k-points) and 3.5 min (882 k-points) on 16 vCPUs (AMD EPYC).", "r²SCAN single point (21 atoms, 504 k-points, spin-polarised): 3.7 min on 16 vCPUs (Intel Xeon).", "Together these used 2.6 vCPU-hours."]}}